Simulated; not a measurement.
{"material": "amorphous SiO₂/largely crystalline HfO₂ with an oxide layer of 75% P and 25% Nb", "family": "dipole layers between amorphous silica and largely crystalline hafnia", "design": {"dopant": "Nb", "codopant": "P", "share": 75}, "added_cations_1e14_per_cm2": {"Nb": 1.81, "P": 5.44}, "method": "Learned potentials made this structure. NEP89 quenched the two films, and PET-MAD relaxed them, and then, with every mass set to 25 u, melted the middle of the stack at 5000 K, held it at 3200 K for 4.5 ps, cooled it to 1400 K in 9 ps and then to 100 K, and relaxed it. r²SCAN at 500 eV (PAW, Γ point, dipole correction) then relaxed it for up to 12 steps, towards 0.12 eV/Å. Atoms tagged 0 stayed where the potentials put them, and those tagged 2 moved as one body. The undoped stacks' and crystalline oxides' values were calculated beforehand in the DFT code, with the same PAW files. A threshold shift is the vacuum step of a blank, which is the same stack with a layer of HfO₂, less this stack's. Each film's order is measured by the strongest Bragg peak of its outermost 12 cations, which is 1 in a perfect crystal. With only that many atoms, even a glass has a sizeable peak by chance. They are mostly atoms that are held during the melt, so either film can be less ordered nearer the layer. A cell counts only if a chain of bonds to oxygen joins the silica to the hafnia. By our own rule, a bond is within 1.25 times the sum of two covalent radii, or 3.1 Å for Ag, Cd, Hg, Tl, Pb, Bi and Po. This test wasn't applied to the blank's cells, or to those of the check against measurements. In trials with P alone, no chain of bonds joined the silica to the hafnia in 3 of 16 cells. The shift of such a cell is that of two separate faces with the oxide between them, and not of a bonded gate stack.", "check_against_measurements": "This method missed its check: for six elements, differences between mean shifts were 0.32 V off, where 0.25 was allowed and predicting no change gives 0.44. That supports a large change's direction, and not its size. The other quantities are unchecked. No measured shift was compared for Nb. No measured shift was compared for P.", "limits": "There is no silicon channel, gate metal or fixed charge, and the layer was put at the interface by hand. The potentials have no explicit long-range electrostatics. PET-MAD's energies favour large dipoles more than r²SCAN's do, so it probably exaggerates differences between layers. The slab's free faces can set its gap. The melt's height is fixed by an assumed volume for each oxide, which the added thickness mostly repeats.", "zero_of_the_shifts": "The blank only adds HfO₂ to HfO₂, which should shift nothing, yet its vacuum step lies 0.26 ± 0.05 V from that of the stack with no layer, for an unknown cause. So the zero of these shifts is unsure by about that much, and those from the blank were mostly more negative than the measured ones.", "threshold_shift_of_all_cells_V": {"mean": -0.595, "standard_error": 0.086, "cells": 114, "mean_from_the_stack_with_no_layer": -0.318}, "r2SCAN": {"vacuum_step_hafnia_less_silica_eV": -1.127, "slab_gap_eV": 3.788, "highest_filled_state_shares": {"O": 0.95, "Si": 0.0, "Hf": 0.03, "P": 0.02, "Nb": 0.0}, "lowest_empty_state_shares": {"O": 0.32, "Si": 0.01, "Hf": 0.04, "P": 0.01, "Nb": 0.62}, "threshold_shift_V": -0.139, "largest_force_left_eV_per_angstrom": 0.831, "dopants": {"Nb": {"effective_coordination_number": 5.51, "oxygen_bond_angstrom": 1.987, "share_of_its_oxygens_on_Si": 0.08, "share_of_its_oxygens_on_Hf": 0.5}, "P": {"effective_coordination_number": 3.92, "oxygen_bond_angstrom": 1.536, "share_of_its_oxygens_on_Si": 0.13, "share_of_its_oxygens_on_Hf": 0.57}}, "strongest_Bragg_peak_of_the_outermost": {"Hf": 1.0, "Si": 0.52}, "fewest_bonds_to_cut_to_part_the_films": 6, "Si_O_Si_bridges": 44, "oxygens_on_one_Si": 8, "O_O_bonds": 0}, "structure_from_the_learned_potentials": {"cell_angstrom": [10.5, 10.5, 30.0], "elements": "O O Si O O O O O O Si Si O Si Si Si O O O Si O O O Si O O O Si Si O O Si O O O Si O Si O O Si O O O O O Si O Si O Si Si O O Si Si Si O O O O O Si O O O O Si Si O O O O Hf O O Hf Hf O O Hf O O O Hf O O O O O O O O O Hf O O O Hf Hf O O Hf O Hf O O Hf O Hf O Hf O O O Hf O Hf Hf O O O O O Hf Hf O Hf Hf Hf Hf O O O O O O Hf O O O O Hf O O O O O P P O O P O O O O O P O Nb O O O O O P Nb P O O O O", "tags": "0111101110000010111110111110000101101110001000100110001101101110110101012112212111112221121122221122211112222121211112222211211211111122112222221111111111111111111111111111", "positions_angstrom": [[4.499, 5.243, 8.014], [1.843, 2.475, 9.702], [5.582, 3.602, 13.251], [6.038, 7.563, 12.701], [2.377, 9.685, 12.111], [5.368, 9.921, 7.843], [5.805, 5.067, 12.579], [9.533, 0.453, 10.699], [10.14, 6.346, 10.567], [0.792, 3.009, 8.664], [7.914, 2.068, 6.39], [8.447, 5.785, 8.523], [2.76, 0.124, 5.649], [0.438, 2.083, 5.879], [8.722, 6.726, 9.825], [2.792, 8.955, 5.236], [10.207, 2.797, 12.116], [8.781, 8.376, 9.639], [0.017, 7.058, 11.982], [7.582, 6.399, 10.943], [9.914, 8.569, 11.944], [0.823, 3.657, 5.494], [3.567, 10.14, 11.091], [7.932, 2.55, 11.08], [7.509, 9.555, 11.594], [0.03, 1.447, 14.164], [2.858, 2.602, 10.924], [3.788, 9.513, 8.037], [1.086, 4.467, 7.945], [6.609, 2.054, 5.384], [2.963, 7.455, 6.067], [5.054, 6.21, 10.39], [4.731, 3.863, 5.759], [5.604, 2.528, 12.056], [4.751, 4.807, 9.588], [4.02, 1.155, 5.231], [0.815, 2.664, 13.31], [1.571, 7.192, 12.36], [4.965, 9.703, 11.732], [8.201, 5.135, 7.066], [9.337, 1.757, 5.636], [6.716, 5.608, 6.497], [3.67, 1.228, 10.854], [8.079, 3.522, 7.094], [2.84, 0.066, 7.268], [6.01, 0.874, 8.259], [6.062, 3.829, 9.723], [5.057, 2.26, 5.917], [9.622, 5.495, 6.296], [9.454, 2.114, 10.848], [6.408, 2.526, 10.647], [3.342, 8.028, 7.544], [1.396, 0.926, 5.189], [5.08, 5.308, 6.484], [2.191, 8.471, 13.215], [6.125, 6.313, 11.612], [7.493, 1.018, 7.58], [6.123, 1.161, 9.824], [4.278, 3.487, 14.134], [1.676, 6.366, 6.084], [3.641, 3.984, 10.482], [6.253, 9.24, 12.536], [9.893, 2.895, 9.49], [4.261, 6.503, 5.686], [3.42, 9.492, 9.618], [1.321, 3.696, 14.428], [0.707, 5.04, 6.433], [8.964, 9.425, 10.932], [0.707, 1.94, 7.461], [2.158, 2.519, 12.373], [5.08, 1.998, 7.53], [3.625, 8.152, 13.838], [9.1, 4.752, 23.272], [2.449, 2.034, 20.459], [0.724, 8.229, 17.444], [3.848, 2.165, 24.377], [7.348, 2.166, 24.379], [9.794, 6.081, 13.13], [5.597, 6.114, 24.752], [3.012, 4.059, 15.557], [0.17, 0.065, 16.229], [6.566, 8.386, 19.065], [9.256, 2.273, 20.729], [7.003, 9.897, 15.89], [0.344, 8.888, 22.996], [9.101, 3.31, 24.801], [3.848, 8.888, 22.993], [2.954, 1.65, 16.678], [1.654, 7.406, 20.021], [3.852, 6.166, 22.794], [6.818, 5.481, 18.911], [9.044, 10.224, 21.097], [7.342, 8.886, 22.994], [9.093, 10.0, 23.279], [7.346, 6.168, 22.794], [9.094, 0.866, 24.752], [5.685, 4.999, 21.237], [3.827, 0.544, 20.718], [5.596, 10.004, 23.282], [7.352, 3.637, 22.986], [2.097, 3.307, 24.795], [0.344, 1.177, 20.606], [0.105, 5.013, 18.923], [2.869, 2.855, 18.594], [0.238, 10.169, 19.166], [0.348, 6.168, 22.792], [5.601, 4.754, 23.271], [5.597, 0.869, 24.758], [0.345, 7.411, 24.382], [5.457, 7.512, 21.034], [3.846, 7.412, 24.382], [0.756, 2.581, 18.845], [9.092, 8.556, 24.806], [5.723, 0.172, 21.186], [8.792, 9.256, 19.079], [9.049, 7.439, 20.11], [7.415, 6.259, 20.685], [0.346, 2.164, 24.376], [2.096, 6.112, 24.748], [3.85, 3.636, 22.984], [2.096, 0.865, 24.749], [0.344, 0.917, 22.793], [4.36, 6.946, 18.967], [7.537, 1.247, 20.652], [7.343, 7.412, 24.383], [4.126, 1.142, 18.689], [0.268, 6.066, 20.603], [2.096, 9.999, 23.277], [4.96, 7.127, 14.865], [3.922, 5.801, 20.68], [8.707, 7.398, 14.983], [8.986, 5.105, 21.188], [2.076, 10.07, 21.054], [4.103, 4.197, 19.449], [3.854, 0.917, 22.795], [2.096, 8.555, 24.805], [1.873, 8.984, 18.928], [2.055, 5.056, 21.15], [7.344, 0.918, 22.796], [0.348, 3.637, 22.982], [5.593, 8.558, 24.811], [2.1, 4.751, 23.271], [9.097, 6.114, 24.75], [5.599, 3.312, 24.797], [3.582, 5.898, 15.522], [8.606, 9.019, 17.038], [5.282, 0.456, 16.555], [3.902, 0.546, 17.197], [0.273, 3.815, 17.964], [9.151, 9.799, 14.559], [4.404, 3.635, 17.137], [5.187, 8.098, 19.612], [3.134, 9.741, 17.361], [6.477, 2.678, 19.474], [6.912, 3.4, 14.23], [7.09, 3.834, 16.698], [1.125, 8.733, 14.428], [7.253, 4.441, 15.33], [8.383, 1.227, 15.72], [5.918, 3.968, 18.357], [5.828, 8.307, 16.099], [1.734, 4.093, 17.321], [6.427, 9.849, 13.992], [6.427, 5.683, 15.148], [9.7, 3.523, 17.033], [9.678, 0.636, 15.188], [10.32, 8.552, 15.843], [9.538, 6.164, 14.669], [4.098, 9.213, 19.682], [7.678, 0.322, 18.935], [0.278, 6.36, 15.501], [8.758, 4.826, 14.981]]}, "structure_after_r2SCAN": {"cell_angstrom": [10.5, 10.5, 30.0], "elements": "O O Si O O O O O O Si Si O Si Si Si O O O Si O O O Si O O O Si Si O O Si O O O Si O Si O O Si O O O O O Si O Si O Si Si O O Si Si Si O O O O O Si O O O O Si Si O O O O Hf O O Hf Hf O O Hf O O O Hf O O O O O O O O O Hf O O O Hf Hf O O Hf O Hf O O Hf O Hf O Hf O O O Hf O Hf Hf O O O O O Hf Hf O Hf Hf Hf Hf O O O O O O Hf O O O O Hf O O O O O P P O O P O O O O O P O Nb O O O O O P Nb P O O O O", "tags": "0111101110000010111110111110000101101110001000100110001101101110110101012112212111112221121122221122211112222121211112222211211211111122112222221111111111111111111111111111", "positions_angstrom": [[4.499, 5.243, 8.014], [1.851, 2.563, 9.722], [5.694, 3.724, 13.119], [6.098, 7.632, 12.573], [2.476, 9.881, 12.038], [5.368, 9.921, 7.843], [6.152, 5.08, 12.383], [9.628, 0.507, 10.63], [10.32, 6.425, 10.368], [0.792, 3.009, 8.664], [7.914, 2.068, 6.39], [8.447, 5.785, 8.523], [2.76, 0.124, 5.649], [0.438, 2.083, 5.879], [8.851, 6.803, 9.724], [2.792, 8.955, 5.236], [10.328, 2.908, 11.967], [8.886, 8.452, 9.518], [0.242, 7.131, 11.776], [7.768, 6.544, 10.901], [10.109, 8.622, 11.768], [0.823, 3.657, 5.494], [3.692, 10.262, 11.032], [7.99, 2.555, 11.092], [7.652, 9.572, 11.554], [0.173, 1.839, 14.188], [2.934, 2.676, 10.883], [3.788, 9.513, 8.037], [1.086, 4.467, 7.945], [6.609, 2.054, 5.384], [2.963, 7.455, 6.067], [5.208, 6.252, 10.301], [4.731, 3.863, 5.759], [5.676, 2.538, 12.036], [4.828, 4.834, 9.569], [4.02, 1.155, 5.231], [0.922, 2.915, 13.174], [1.793, 7.327, 12.166], [5.104, 9.869, 11.68], [8.201, 5.135, 7.066], [9.337, 1.757, 5.636], [6.716, 5.608, 6.497], [3.777, 1.331, 10.683], [8.079, 3.522, 7.094], [2.84, 0.066, 7.268], [6.01, 0.874, 8.259], [6.104, 3.81, 9.68], [5.057, 2.26, 5.917], [9.622, 5.495, 6.296], [9.505, 2.154, 10.794], [6.475, 2.528, 10.626], [3.342, 8.028, 7.544], [1.396, 0.926, 5.189], [5.08, 5.308, 6.484], [2.335, 8.616, 13.068], [6.294, 6.395, 11.501], [7.493, 1.018, 7.58], [6.202, 1.158, 9.813], [4.309, 3.831, 13.851], [1.676, 6.366, 6.084], [3.699, 4.073, 10.481], [6.364, 9.294, 12.462], [9.865, 2.92, 9.413], [4.261, 6.503, 5.686], [3.479, 9.501, 9.621], [1.409, 4.141, 14.092], [0.707, 5.04, 6.433], [9.084, 9.472, 10.832], [0.707, 1.94, 7.461], [2.281, 2.51, 12.344], [5.08, 1.998, 7.53], [3.773, 8.387, 13.691], [9.165, 5.124, 22.675], [2.493, 2.365, 20.036], [0.502, 8.571, 17.301], [3.914, 2.537, 23.78], [7.414, 2.538, 23.782], [10.067, 6.126, 12.922], [5.663, 6.486, 24.155], [3.085, 4.434, 15.255], [0.105, 0.253, 16.075], [6.808, 8.56, 18.808], [9.196, 2.621, 20.126], [6.909, 10.238, 15.88], [0.41, 9.26, 22.399], [9.166, 3.682, 24.204], [3.913, 9.26, 22.396], [2.913, 2.198, 16.12], [2.031, 7.663, 19.462], [3.918, 6.538, 22.197], [7.16, 5.841, 18.398], [9.114, 10.569, 20.485], [7.408, 9.259, 22.397], [9.158, 10.372, 22.682], [7.412, 6.54, 22.197], [9.159, 1.238, 24.155], [5.78, 5.457, 20.527], [3.925, 0.87, 20.131], [5.661, 10.376, 22.685], [7.418, 4.01, 22.389], [2.163, 3.679, 24.198], [0.369, 1.676, 20.092], [0.012, 5.462, 18.339], [2.874, 3.31, 18.238], [0.451, 10.664, 18.725], [0.414, 6.54, 22.195], [5.666, 5.126, 22.674], [5.662, 1.241, 24.161], [0.41, 7.783, 23.785], [5.278, 7.977, 20.542], [3.912, 7.784, 23.785], [0.779, 3.081, 18.487], [9.158, 8.928, 24.209], [5.8, 0.433, 20.593], [9.172, 9.594, 18.48], [9.31, 7.9, 19.613], [7.496, 6.77, 20.104], [0.412, 2.537, 23.779], [2.161, 6.484, 24.151], [3.916, 4.008, 22.387], [2.162, 1.237, 24.152], [0.41, 1.289, 22.196], [4.607, 7.22, 18.358], [7.574, 1.455, 19.984], [7.408, 7.784, 23.786], [4.0, 1.538, 18.148], [0.319, 6.477, 20.028], [2.161, 10.371, 22.68], [5.098, 7.464, 14.811], [3.8, 6.359, 20.123], [8.756, 7.654, 14.389], [9.077, 5.56, 20.613], [2.277, 10.299, 20.447], [4.029, 4.622, 19.139], [3.92, 1.289, 22.198], [2.162, 8.927, 24.208], [2.0, 9.366, 18.438], [2.033, 5.392, 20.59], [7.409, 1.29, 22.198], [0.414, 4.009, 22.385], [5.659, 8.931, 24.214], [2.166, 5.123, 22.674], [9.162, 6.486, 24.153], [5.664, 3.684, 24.2], [3.653, 6.279, 15.344], [8.553, 9.129, 16.543], [5.142, 0.88, 16.035], [3.764, 1.03, 16.64], [0.3, 4.221, 17.489], [9.496, 10.081, 14.111], [4.496, 4.054, 16.898], [5.304, 8.423, 19.056], [2.934, 10.255, 16.767], [6.365, 2.949, 19.136], [6.894, 3.511, 14.223], [7.166, 4.088, 16.602], [1.262, 8.808, 14.28], [7.26, 4.642, 15.222], [8.381, 1.344, 15.377], [5.89, 4.469, 18.267], [5.737, 8.671, 16.172], [1.779, 4.545, 16.952], [6.538, 9.791, 13.968], [6.425, 5.887, 15.032], [9.832, 3.776, 16.526], [9.75, 0.863, 14.945], [10.276, 8.754, 15.483], [9.542, 6.352, 14.368], [4.304, 9.6, 18.868], [7.748, 0.513, 18.222], [0.132, 6.607, 15.394], [8.703, 5.066, 14.663]]}, "notes_on_the_results": {"note": "This is one small cell. Its step scatters from cell to cell by 0.6 to 1.2 V, depending on the layer, so only the mean of many is a prediction. A state's shares are as the DFT code divides it among the atoms, and another division would give other shares. In 30 of the 114 cells in the mean, cutting 3 bonds or fewer would part the two films. The other 84 have a mean shift of −0.62 ± 0.10 V."}, "run_times": ["melt and quench of 2 cells with the learned potential PET-MAD, 64 runs (172 atoms): 2,128 to 6,033 s each on 4 vCPUs (AMD EPYC, Intel Xeon).", "r²SCAN relaxation, 127 runs (172 atoms): 105 to 955 s each on 16 vCPUs (AMD EPYC, Intel Xeon).", "HSE06 single point, 3 runs (172 atoms): 422 to 523 s each on 16 vCPUs (AMD EPYC, Intel Xeon)."]}